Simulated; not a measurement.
{"material": "CoAl(110) on C(001) (diamond structure)", "family": "metal films on covalent crystals", "design": {"metal": "CoAl(110)", "substrate": "diamond(001)"}, "interface": "CoAl(110) on C(001) (diamond structure)", "metal_structure": "caesium chloride", "model": "A clean film on a clean face, at 0 K. It is strained to a common cell with at least six of its atoms to a layer, and never to a smaller one or a multiple of that, even where the two lattices match, so it usually meets the face at many different sites. The work of adhesion is the work to part them, or twice the metal's surface energy if that is less. The contact angle follows from it by the Young–Dupré equation.", "method": "r²SCAN+rVV10 with PAW at 450 eV, in the DFT code. The learned potential PET-MAD searched for the face's reconstruction and the film's placing, and DFT relaxed the lowest that it found, with the ceramic's lower half held and the film's outer layers rigid. There is no dipole correction. Each material's crystal and surface energy, and an insulator's band edges, were calculated once beforehand, and aren't among this design's timed runs.", "check_against_measurements": {"summary": "This method failed its check. The work of adhesion was compared with published wetting, mostly read at second hand. Nearly all is of liquid drops, whose works were divided by 0.78, the median ratio of the liquids' measured tensions to the calculated surface energies. On 27 pairs, changes were 0.65 J/m² off, where 0.45 was allowed and predicting none gives 0.61, and the values were 0.7 J/m² too high on average, perhaps because the measured faces were oxidised. Changes of metal on one crystal were 0.44 off, against 0.70, and changes of crystal 0.92, against 0.36. The angle was not scored, and the height and the barrier are unchecked. Only six of the listed crystals were compared, and no film of Sb, Bi or a compound.", "properties": {}}, "known_limit": "The work to part is the strained film's, while the metal's surface energy is the unstrained one. The contact angle, the cap on the work of adhesion and any interface energy therefore mix the two, and may be biased where the strain changes the film's area by over 5%, as it does in this cell. The size of that bias wasn't calculated.", "warnings": ["The film is perfectly ordered, and none of its elements is let gather at a face. Its contact angle is only formal."], "work_of_adhesion_J_per_m2": 3.34, "work_to_part_J_per_m2": 3.34, "work_to_part_before_sides_relax_J_per_m2": 5.28, "work_to_part_by_PET_MAD_J_per_m2": 2.53, "given_back_as_sides_relax_J_per_m2": {"film": 0.28, "ceramic": 1.65}, "contact_angle_degrees": 75, "metal_surface_energy_J_per_m2": 2.67, "ceramic_surface_energy_mean_of_both_faces_J_per_m2": 5.57, "first_layer_above_highest_ceramic_atom_angstrom": 1.81, "first_layer_to_nearest_ceramic_atom": {"Al–C": {"least_angstrom": 1.95, "mean_angstrom": 2.16, "film_atoms": 6, "film_atoms_near_the_least": 5, "near_means_within_angstrom": 0.35}, "Co–C": {"least_angstrom": 1.93, "mean_angstrom": 2.09, "film_atoms": 6, "film_atoms_near_the_least": 5, "near_means_within_angstrom": 0.35}}, "in_the_top_angstrom_of_a_cell_of_the_bare_face": "4 C", "area_angstrom2": 63.3, "film_principal_strains": [-0.0017, -0.0588], "angle_as_laid_between_film_shortest_in_plane_bond_and_face_shortest_repeat_degrees": 10.3, "k_mesh": [5, 2, 1], "electron_barrier_with_HSE06_edges_eV": 4.34, "ceramic_HSE06_gap_on_its_mesh_eV": 5.34, "barrier_range_over_the_middle_atoms_eV": 0.45, "barrier_definition": "The bulk's HSE06 conduction edge, lined up on the electrostatic potential at the slab's middle atoms, less the slab's r²SCAN+rVV10 Fermi level. The range is the span of those atoms' line-ups. That span is between single sites of a thin, relaxed slab, and isn't the mean's error. In 173 test designs the innermost atoms alone moved the mean by at most about 0.25 eV.", "bulk_HSE06_and_r2SCAN_edges_seconds_on_16_CPUs": 7, "crystals": ["CoAl is indexed in Pm-3m, with a = 2.818 Å, as DFT relaxed it. It started from the Materials Project's entry mp-284, which PET-MAD relaxed first."], "structure_relaxed_by_PET_MAD": {"cell_angstrom": [[5.032, 2.516, 0.0], [-5.032, 10.064, 0.0], [0.0, 0.0, 26.658]], "elements": ["C", "C", "C", "C", "C", "C", "C", "C", "C", "C", "C", "C", "C", "C", "C", "C", "C", "C", "C", "C", "C", "C", "C", "C", "C", "C", "C", "C", "C", "C", "C", "C", "C", "C", "C", "C", "C", "C", "C", "C", "C", "C", "C", "C", "C", "C", "C", "C", "C", "C", "C", "C", "C", "C", "C", "C", "C", "C", "C", "C", "C", "C", "C", "C", "C", "C", "C", "C", "C", "C", "C", "C", "C", "C", "C", "C", "C", "C", "C", "C", "C", "C", "C", "C", "C", "C", "C", "C", "C", "C", "C", "C", "C", "C", "C", "C", "C", "C", "C", "C", "Al", "Al", "Al", "Al", "Al", "Al", "Co", "Co", "Co", "Co", "Co", "Co", "Al", "Al", "Al", "Al", "Al", "Al", "Co", "Co", "Co", "Co", "Co", "Co", "Al", "Al", "Al", "Al", "Al", "Al", "Co", "Co", "Co", "Co", "Co", "Co", "Al", "Al", "Al", "Al", "Al", "Al", "Co", "Co", "Co", "Co", "Co", "Co"], "positions_angstrom": [[0.687, 1.26, 5.5], [0.687, 3.776, 5.5], [0.687, 6.292, 5.5], [0.687, 8.807, 5.5], [-4.344, 8.807, 5.5], [-0.688, 11.323, 5.5], [4.344, 3.776, 5.5], [-0.688, 3.776, 5.5], [-0.688, 6.292, 5.5], [-0.688, 8.808, 5.5], [-3.866, 10.065, 6.179], [1.165, 2.517, 6.179], [1.165, 5.033, 6.179], [1.165, 7.549, 6.179], [1.165, 10.065, 6.179], [-1.166, 10.065, 6.179], [3.866, 2.518, 6.179], [-1.166, 2.518, 6.179], [-1.166, 5.034, 6.179], [-1.166, 7.549, 6.179], [-0.0, 0.001, 7.237], [-0.0, 2.517, 7.237], [-0.0, 5.033, 7.237], [-0.0, 7.549, 7.237], [-0.0, 10.065, 7.237], [-2.516, 10.065, 6.983], [2.516, 2.517, 6.983], [2.516, 5.033, 6.983], [-2.516, 5.033, 6.983], [-2.516, 7.549, 6.983], [2.516, 1.259, 7.928], [2.516, 3.775, 7.928], [2.516, 6.291, 7.928], [-2.516, 6.291, 7.928], [-2.516, 8.806, 7.928], [-0.0, 1.259, 8.072], [-0.0, 3.775, 8.072], [-0.0, 6.291, 8.072], [-0.0, 8.807, 8.072], [-0.0, 11.323, 8.072], [1.258, 1.258, 8.896], [1.258, 3.774, 8.896], [1.258, 6.29, 8.896], [1.258, 8.806, 8.896], [-3.774, 8.806, 8.896], [-1.258, 11.322, 8.896], [3.774, 3.774, 8.896], [-1.258, 3.774, 8.896], [-1.258, 6.29, 8.896], [-1.258, 8.806, 8.896], [-3.751, 10.067, 9.784], [1.276, 2.517, 9.793], [1.28, 5.031, 9.786], [1.28, 7.548, 9.783], [-3.751, 7.546, 9.782], [-1.282, 10.064, 9.782], [3.75, 2.519, 9.784], [-1.281, 2.515, 9.79], [-1.28, 5.032, 9.781], [-1.28, 7.545, 9.783], [-0.001, 0.005, 10.616], [-0.008, 2.519, 10.639], [-0.002, 5.033, 10.621], [-0.002, 7.543, 10.621], [-0.002, 10.06, 10.612], [-2.515, 10.065, 10.733], [2.514, 2.515, 10.736], [2.517, 5.03, 10.734], [-2.512, 5.033, 10.723], [-2.512, 7.549, 10.727], [2.518, 1.258, 11.661], [2.512, 3.768, 11.666], [2.516, 6.296, 11.647], [-2.515, 6.292, 11.643], [-2.515, 8.807, 11.657], [0.007, 11.326, 11.443], [-0.005, 1.252, 11.49], [-0.008, 3.793, 11.486], [0.005, 6.284, 11.474], [-0.002, 8.796, 11.466], [1.161, 1.248, 12.499], [1.162, 3.78, 12.482], [1.184, 6.285, 12.468], [1.173, 8.796, 12.443], [-3.862, 8.802, 12.441], [-1.151, 11.315, 12.436], [3.847, 3.766, 12.499], [-1.19, 3.796, 12.485], [-1.165, 6.296, 12.466], [-1.168, 8.811, 12.494], [-4.191, 10.039, 13.31], [0.774, 2.533, 13.301], [0.934, 5.025, 13.294], [0.828, 7.538, 13.268], [0.823, 10.058, 13.19], [-0.768, 10.09, 13.27], [4.234, 2.463, 13.273], [-0.819, 2.539, 13.285], [-0.902, 5.08, 13.318], [-0.8, 7.539, 13.319], [-2.31, 16.667, 15.114], [-0.703, 13.248, 15.225], [-3.945, 19.981, 15.143], [-4.832, 15.336, 15.195], [-3.204, 12.006, 15.124], [-6.542, 18.785, 15.095], [-4.42, 17.676, 15.185], [-2.817, 14.404, 15.149], [-1.135, 11.002, 15.067], [-1.759, 18.935, 15.031], [-0.262, 15.428, 15.137], [1.422, 12.252, 15.217], [-3.15, 18.317, 17.133], [-1.514, 14.947, 17.161], [0.171, 11.583, 17.153], [-5.695, 17.043, 17.158], [-4.013, 13.69, 17.157], [-2.327, 10.346, 17.155], [-3.597, 16.016, 17.184], [-1.934, 12.648, 17.163], [-5.263, 19.35, 17.132], [-1.071, 17.242, 17.148], [0.597, 13.899, 17.202], [-2.739, 20.617, 17.142], [-2.334, 16.626, 19.165], [-0.657, 13.272, 19.165], [-4.012, 19.981, 19.165], [-4.85, 15.369, 19.165], [-3.173, 12.014, 19.165], [-6.528, 18.723, 19.165], [-4.431, 17.675, 19.165], [-2.754, 14.32, 19.165], [-1.076, 10.966, 19.165], [-1.915, 18.933, 19.165], [-0.238, 15.578, 19.165], [1.439, 12.224, 19.165], [-3.173, 18.304, 21.158], [-1.496, 14.949, 21.158], [0.182, 11.595, 21.158], [-5.689, 17.046, 21.158], [-4.012, 13.691, 21.158], [-2.334, 10.337, 21.158], [-3.592, 15.998, 21.158], [-1.915, 12.643, 21.158], [-5.27, 19.352, 21.158], [-1.076, 17.256, 21.158], [0.601, 13.901, 21.158], [-2.754, 20.61, 21.158]]}, "structure_relaxed_by_DFT": {"cell_angstrom": [[5.032, 2.516, 0.0], [-5.032, 10.064, 0.0], [0.0, 0.0, 26.658]], "elements": ["C", "C", "C", "C", "C", "C", "C", "C", "C", "C", "C", "C", "C", "C", "C", "C", "C", "C", "C", "C", "C", "C", "C", "C", "C", "C", "C", "C", "C", "C", "C", "C", "C", "C", "C", "C", "C", "C", "C", "C", "C", "C", "C", "C", "C", "C", "C", "C", "C", "C", "C", "C", "C", "C", "C", "C", "C", "C", "C", "C", "C", "C", "C", "C", "C", "C", "C", "C", "C", "C", "C", "C", "C", "C", "C", "C", "C", "C", "C", "C", "C", "C", "C", "C", "C", "C", "C", "C", "C", "C", "C", "C", "C", "C", "C", "C", "C", "C", "C", "C", "Al", "Al", "Al", "Al", "Al", "Al", "Co", "Co", "Co", "Co", "Co", "Co", "Al", "Al", "Al", "Al", "Al", "Al", "Co", "Co", "Co", "Co", "Co", "Co", "Al", "Al", "Al", "Al", "Al", "Al", "Co", "Co", "Co", "Co", "Co", "Co", "Al", "Al", "Al", "Al", "Al", "Al", "Co", "Co", "Co", "Co", "Co", "Co"], "positions_angstrom": [[0.687, 1.26, 5.5], [0.687, 3.776, 5.5], [0.687, 6.292, 5.5], [0.687, 8.807, 5.5], [-4.344, 8.807, 5.5], [-0.688, 11.323, 5.5], [4.344, 3.776, 5.5], [-0.688, 3.776, 5.5], [-0.688, 6.292, 5.5], [-0.688, 8.808, 5.5], [-3.866, 10.065, 6.179], [1.165, 2.517, 6.179], [1.165, 5.033, 6.179], [1.165, 7.549, 6.179], [1.165, 10.065, 6.179], [-1.166, 10.065, 6.179], [3.866, 2.518, 6.179], [-1.166, 2.518, 6.179], [-1.166, 5.034, 6.179], [-1.166, 7.549, 6.179], [-0.0, 0.001, 7.237], [-0.0, 2.517, 7.237], [-0.0, 5.033, 7.237], [-0.0, 7.549, 7.237], [-0.0, 10.065, 7.237], [-2.516, 10.065, 6.983], [2.516, 2.517, 6.983], [2.516, 5.033, 6.983], [-2.516, 5.033, 6.983], [-2.516, 7.549, 6.983], [2.516, 1.259, 7.928], [2.516, 3.775, 7.928], [2.516, 6.291, 7.928], [-2.516, 6.291, 7.928], [-2.516, 8.806, 7.928], [-0.0, 1.259, 8.072], [-0.0, 3.775, 8.072], [-0.0, 6.291, 8.072], [-0.0, 8.807, 8.072], [-0.0, 11.323, 8.072], [1.258, 1.258, 8.896], [1.258, 3.774, 8.896], [1.258, 6.29, 8.896], [1.258, 8.806, 8.896], [-3.774, 8.806, 8.896], [-1.258, 11.322, 8.896], [3.774, 3.774, 8.896], [-1.258, 3.774, 8.896], [-1.258, 6.29, 8.896], [-1.258, 8.806, 8.896], [-3.75, 10.066, 9.785], [1.278, 2.517, 9.792], [1.282, 5.032, 9.784], [1.282, 7.549, 9.783], [-3.749, 7.548, 9.782], [-1.28, 10.065, 9.783], [3.75, 2.518, 9.784], [-1.28, 2.515, 9.788], [-1.279, 5.032, 9.78], [-1.279, 7.546, 9.784], [-0.0, 0.004, 10.617], [-0.006, 2.52, 10.637], [-0.0, 5.036, 10.618], [0.0, 7.544, 10.623], [0.002, 10.063, 10.613], [-2.512, 10.066, 10.736], [2.516, 2.515, 10.737], [2.52, 5.031, 10.732], [-2.509, 5.036, 10.724], [-2.51, 7.551, 10.73], [2.519, 1.258, 11.668], [2.516, 3.768, 11.664], [2.52, 6.297, 11.645], [-2.511, 6.295, 11.647], [-2.51, 8.809, 11.664], [0.01, 11.327, 11.45], [-0.003, 1.254, 11.488], [-0.003, 3.797, 11.479], [0.006, 6.282, 11.473], [0.003, 8.8, 11.469], [1.167, 1.248, 12.496], [1.169, 3.781, 12.473], [1.191, 6.28, 12.464], [1.184, 8.798, 12.443], [-3.855, 8.806, 12.446], [-1.152, 11.313, 12.444], [3.849, 3.772, 12.492], [-1.184, 3.802, 12.478], [-1.164, 6.3, 12.472], [-1.16, 8.817, 12.49], [-4.196, 10.047, 13.304], [0.77, 2.539, 13.291], [0.956, 5.019, 13.294], [0.835, 7.535, 13.253], [0.847, 10.057, 13.217], [-0.774, 10.087, 13.274], [4.234, 2.477, 13.279], [-0.804, 2.548, 13.265], [-0.914, 5.083, 13.319], [-0.774, 7.548, 13.318], [-2.342, 16.642, 15.078], [-0.708, 13.226, 15.221], [-3.96, 19.968, 15.147], [-4.861, 15.31, 15.186], [-3.223, 11.97, 15.119], [-6.557, 18.772, 15.066], [-4.452, 17.658, 15.166], [-2.853, 14.357, 15.102], [-1.135, 10.981, 15.072], [-1.787, 18.906, 15.016], [-0.273, 15.423, 15.122], [1.416, 12.234, 15.211], [-3.17, 18.293, 17.114], [-1.527, 14.932, 17.143], [0.16, 11.57, 17.143], [-5.71, 17.023, 17.145], [-4.032, 13.671, 17.146], [-2.34, 10.333, 17.146], [-3.608, 15.991, 17.176], [-1.949, 12.636, 17.151], [-5.284, 19.333, 17.13], [-1.096, 17.221, 17.145], [0.583, 13.885, 17.206], [-2.748, 20.601, 17.136], [-2.348, 16.612, 19.169], [-0.671, 13.258, 19.169], [-4.025, 19.967, 19.169], [-4.864, 15.354, 19.169], [-3.187, 12.0, 19.169], [-6.541, 18.709, 19.169], [-4.445, 17.66, 19.169], [-2.767, 14.306, 19.169], [-1.09, 10.951, 19.169], [-1.929, 18.918, 19.169], [-0.251, 15.564, 19.169], [1.426, 12.209, 19.169], [-3.187, 18.289, 21.161], [-1.509, 14.935, 21.161], [0.168, 11.58, 21.161], [-5.702, 17.032, 21.161], [-4.025, 13.677, 21.161], [-2.348, 10.322, 21.161], [-3.606, 15.983, 21.161], [-1.929, 12.629, 21.161], [-5.283, 19.338, 21.161], [-1.09, 17.241, 21.161], [0.587, 13.886, 21.161], [-2.767, 20.596, 21.161]]}, "run_times": ["search of a film's placings with PET-MAD (148 atoms): 71 s on 16 vCPUs (Intel Xeon).", "r²SCAN+rVV10 relaxation of a slab, 5 runs (48 to 148 atoms): 48 to 346 s each on 16 vCPUs (Intel Xeon).", "r²SCAN+rVV10 levels of a slab (148 atoms): 49 s on 16 vCPUs (AMD EPYC)."]}